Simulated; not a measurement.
{"formula": "Sr4CaF10", "space_group": "I4/m", "property": "orbital make-up of the electronic states", "method": {"name": "r²SCAN, with Löwdin's projections of the states", "program": "our DFT code", "known_error": "In our tests on 61 crystals, our DFT code and VASP agreed within 0.05 eV on a centre and 1 point on a share nine times in ten, but another choice of orbitals often changes a share by 10 to 60% of itself, and typically moves a centre by 0.1 eV, or by 0.3 for an early metal's d and 0.7 for a metal's p."}, "notes": ["Our DFT code projects the states on free atoms' orbitals, made orthogonal by Löwdin's method, and our own script averages over energy, so counts and shares are approximate.", "A shell's centre is the mean energy of the middle 80% of its filled states, over all its element's atoms, and its marks are the means around their 10% and 90% points. Its count includes its share of the bonds, so a formally empty shell has one too.", "What a shell has below the lowest energy that is counted, as in the 2s bands of N, O and F, is left out, so its count can be short.", "Energies are from the valence-band top, and states are counted down to −12 eV. A shell may have gaps between its marks, so its centre is a mean and needn't be a level. Weight in a distant band can pull a mark far out, and the centre too.", "The shares of the highest filled and the lowest empty state are means over any states that are degenerate with them. Those within 0.3 eV can differ, since a flatter band nearby can outweigh that state.", "The empty d shells of Sr and Ca are projected on for the shares, and not for the counts.", "The d shells of Sr and Ca are wide enough to take in part of the neighbours' states, so their weight in the filled states can be too high.", "The remaining notes are on the crystal's structure and ground state.", "The gap of a halide in r²SCAN is typically 25 to 35% too narrow, by our tests."], "caution": "Some of these results are doubtful; see the notes after them.", "structure": {"cell": {"a": 9.046, "c": 5.725}, "sites": [["Sr", "8h", 0.2021, 0.3993, 0], ["Ca", "2a", 0, 0, 0], ["F", "4d", 0, 0.5, 0.25], ["F", "16i", 0.0975, 0.194, 0.2422]], "relaxed_in": "r²SCAN", "starting_structure": "a calculated one from the Alexandria database"}, "values": {"filled_shells": {"F 2p": {"electrons_per_atom": 5.8, "centre_eV": -0.85, "lower_mark_eV": -1.6, "upper_mark_eV": -0.2}}, "shares_within_0.3_eV_of_the_valence_band_top_percent": {"F 2p": 98, "Sr 4d": 1, "the rest": 1}, "shares_within_0.3_eV_of_the_conduction_band_bottom_percent": {"F 2p": 1, "Sr 4d": 1, "the rest": 98}, "shares_of_the_highest_filled_state_percent": {"F 2p": 100}, "shares_of_the_lowest_empty_state_percent": {"the rest": 100}}, "ground_state": {"method": "r²SCAN", "program": "our DFT code", "energy_above_hull_meV_per_atom": 8, "magnetic_order": "none"}, "notes_on_the_results": {"notes": ["The rest of the states lies in shells that aren't named, such as most elements' outer s, or in no orbital, as between the atoms. At the conduction-band bottom it is so large that the named shells are a poor description. Most metals' empty p shells aren't projected on, so their neighbours' counts and shares take in part of that weight."]}, "run_times": {"this_property": ["Our DFT code, r²SCAN single point with density of states, 2 runs (15 atoms, 5×5×5 k-mesh, 12×12×12 k-mesh for the density of states): 22 to 29 s each on 16 vCPUs (AMD EPYC).", "Of these, the runs added for the analysis of the shells (methods run: r²SCAN) used 5.9 vCPU-minutes.", "Of these, the runs added for the analysis of the band edges (methods run: r²SCAN) used 7.7 vCPU-minutes.", "A calculation may also rest on runs that weren't added for it."]}}